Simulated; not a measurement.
{"property": "formation energy and charge levels of a defect in a 2D semiconductor or insulator", "host": "monolayer WSSe (Janus 2H)", "formula": "WSSe", "defect": "an adatom of C on the Se face", "symbol": "C_ad", "series": ["Adatoms on the Se face, in monolayer WSSe, with what is put in changing", "Monolayers with C as an adatom, with the host changing"], "method": "Plane-wave PAW DFT in our DFT code, on a free-standing monolayer that repeats only in its plane, with no symmetry and no vibrations. r²SCAN+rVV10 made 107 rough relaxations in a cell of 48 sites at one k-point, from different sites, remade bonds, random moves and net spins, and from the lowest neutral shapes among 120 relaxations in a learned potential. The search had no starts from the learned potential PET-MAD. In 3,051 other cases its starts gave a neutral form over 0.1 eV (4% of a typical gap) below the other first starts' in 1.0%, and such a form of another defect in 2.4%. That test covered only neutral states. r²SCAN+rVV10 relaxed the lowest few at each charge in the main cell of 108 sites at Γ, and HSE06, which has no dispersion here, relaxed the lowest few of those, and each charge's shape at the next. r²SCAN+rVV10 also tried HSE06's lowest. rev-vdW-DF2 relaxed only r²SCAN+rVV10's lowest, or failing that HSE06's. Each of these three functionals has its own lattice, which is held. Forces were brought under 0.025 eV/Å. The charges from −2 to +2 were tried. The screened hybrid is a single point on HSE06's structure. It is r²SCAN with a share of exact exchange that follows the sheet's calculated screening, from 7% at short range to 100% at long range. Spin–orbit coupling is only in the values that name it, which are single points with any moment along the normal. Each listed charge's lowest state in the main cell was tested by our DFT code's search for lower electronic states. A charged cell is corrected to a lone defect by our own form of the dielectric-slab correction (after Komsa and others, Phys. Rev. X 4, 031044), with r²SCAN+rVV10's static polarisabilities and the far atoms' potentials.", "lab_check_and_known_error": "This kind missed its lab check for levels, sites and ionisation energies, and passed it for the type of doping. The levels were measured by tunnelling in Mo and W dichalcogenides on substrates, while these sheets are free, and are themselves uncertain by 0.1 to 0.35 eV. With spin–orbit shifts added, HSE06's one-electron levels missed 21 measured depths by 0.30 eV on average (14% of the gap, against a mark of 10%), mostly by being shallower, and ordered 87% of clearly different pairs rightly. Its charge transition levels missed 12 by 0.29 eV (15%), the screened hybrid's by 0.27 (14%), and both ordered only 55% rightly. HSE06 had the measured type of doping in 24 of 26 cases, and the site, shape or spin in 10 of 14, some of them measured on thicker crystals, and two hosts' ionisation energies missed by 3% on average. Before doubtful measurements were set aside those were 25 of 29, 10 of 15 and, for three hosts, 6%. No formation energy was checked against a measurement. In r²SCAN+rVV10, and mostly in Mo and W dichalcogenides, a cell about twice as large moved formation energies and levels by 0.02 eV on average (under 1% of the mean energy or gap), though a shallow carrier's can move by 0.2. In that functional VASP repeated 49 formation energies to 0.02 eV on average (0.7% of their mean size), and 99 levels to under 0.01 eV (0.3% of the gap). In 59 cases from across this kind, a search with three times the starts found an HSE06 state that was over 0.1 eV lower (4% of a typical gap) at 10 of 195 charges, by up to 0.85 eV, though at none in a Mo or W dichalcogenide.", "definitions": "A defect counts as named while its guests stay near their sites and no other atom leaves its own by most of a bond. Other defects of the same atoms, such as swaps, weren't searched in full. Charge transition levels are thermodynamic, between the lowest shapes and spins found at each charge, and include the weakly screened energy of charging a sheet in vacuum. Of the band gaps, only the screened hybrid's and G₀W₀'s have that energy too, so a level just beyond another method's edge (a negative depth) can be inside a free sheet's gap. The screened hybrid's depths can be a few tenths of an eV too large, as its gap is mostly wider than G₀W₀'s and lacks spin–orbit coupling. A substrate or a dielectric would narrow the gap, and make donors and acceptors shallower. A carrier spreads over the cell if its mean weight on the outer half of the atoms is over 60% of that on all. A charge that is only such a carrier isn't counted, and a method that doesn't hold a charge has no value for its levels. A defect that is positive at mid-gap acts as a donor, and one that is negative as an acceptor, while a neutral one may still be a deep trap. There two charges are given where a level lies within 0.1 eV, and a neutral defect's spread carrier counts as given up. The screening length is 2π times the in-plane polarisability. One-electron levels are Kohn–Sham eigenvalues above that method's valence band, aligned by the far atoms with no charge correction. They're among the ten bands on either side of the last filled one, less those that spread over the cell. Without spin or spin–orbit coupling each holds two electrons. HSE06's solid reservoirs have r²SCAN+rVV10's cells, which are scaled to its own minimum unless they hold layers, chains or molecules. In a limit that is rich in one of the host's elements, the monolayer sets the other's, and no further compound is considered. A method in which the monolayer is unstable against its elements has no such limits. Heights count from the bent sheet, and nearest atoms are in Å from the defect's middle, with z along the normal. Moments are Hirshfeld's. A small v is a vacancy.", "notes": ["In HSE06 and r²SCAN+rVV10 neutral C_ad is metastable, since the same atoms are lower as another defect, which is described at the end. No barrier between them was calculated, and no other neutral value is of that form.", "C_ad(0) is counted, in r²SCAN+rVV10 and the runs that start from it, with a net spin of 0 μB.", "C_ad(-2) is counted, in r²SCAN+rVV10 and the runs that start from it, with a net spin of 2 μB.", "At the charge -1 the atoms ended in HSE06 as another defect than when neutral, or didn't settle, so the levels and the stable charges leave it out.", "In the screened hybrid the charge +2 is stable over less than 0.15 eV, which is within the method's error."], "host_values": {"vacuum": "Energies count from the mean of the two faces' vacuum levels. In HSE06 that of the S face, at positive z, lies 0.74 eV above the Se face's.", "lattice_constants_Å": {"HSE06": [3.222], "r²SCAN+rVV10": [3.234], "rev-vdW-DF2": [3.238]}, "bonds_in_HSE06_Å": {"W–S": [2.41], "W–Se": [2.52]}, "band_gap_eV": {"HSE06": 2.24, "screened hybrid": 2.76, "r²SCAN+rVV10": 1.85, "rev-vdW-DF2": 1.74, "r²SCAN+rVV10 with spin–orbit coupling": 1.58, "G₀W₀ from r²SCAN, on HSE06's structure": 2.54}, "valence_band_from_the_vacuum_eV": {"HSE06": -5.82, "screened hybrid": -6.12, "r²SCAN+rVV10": -5.67, "rev-vdW-DF2": -5.64, "r²SCAN+rVV10 with spin–orbit coupling": -5.43}, "static_screening_length_in_r²SCAN+rVV10_Å": 41.2, "formation_energy_eV_per_formula_unit": {"HSE06": -2.31, "r²SCAN+rVV10": -2.05, "rev-vdW-DF2": -1.95}}, "formation_energy_when_neutral_eV": {"caution": "Some of these results are doubtful; see the notes after them.", "from graphite": {"HSE06": 5.9, "r²SCAN+rVV10": 6.22, "rev-vdW-DF2": 5.88}, "notes_on_the_results": {"caution": ["At the charge 0 the adatom has sunk in and pushed the atom under it towards the other face, nearly as a split interstitial, so this isn't a plain adatom's value. At the charge 0, r²SCAN+rVV10 has another shape or spin than HSE06, and rev-vdW-DF2 starts from that. At the charge 0 the same atoms were 2.7 eV lower as another defect, in HSE06, which isn't counted."]}}, "energy_released_as_the_free_neutral_atom_joins_the_sheet_eV": {"HSE06": 1.78, "r²SCAN+rVV10": 1.49, "rev-vdW-DF2": 1.94}, "charge_with_the_Fermi_level_at_mid_gap": {"r²SCAN+rVV10": "+1 or 0", "rev-vdW-DF2": "0"}, "charges_stable_within_the_gap": {"HSE06": [1, 0], "screened hybrid": [2, 1, 0]}, "charge_transition_levels": [{"transition": "(+2/+1)", "caution": "Some of these results are doubtful; see the notes after them.", "from_the_vacuum_eV": {"HSE06": -6.0, "screened hybrid": -6.0, "r²SCAN+rVV10": -5.97, "rev-vdW-DF2": -5.96, "r²SCAN+rVV10 with spin–orbit coupling": -5.95}, "above_the_valence_band_eV": {"HSE06": -0.18, "screened hybrid": 0.12, "r²SCAN+rVV10": -0.31, "rev-vdW-DF2": -0.32, "r²SCAN+rVV10 with spin–orbit coupling": -0.53}, "below_the_conduction_band_eV": {"HSE06": 2.42, "screened hybrid": 2.65, "r²SCAN+rVV10": 2.16, "rev-vdW-DF2": 2.07, "r²SCAN+rVV10 with spin–orbit coupling": 2.11}, "notes_on_the_results": {"caution": ["At the charge +2 the same atoms were 1.1 eV lower as another defect, in r²SCAN+rVV10's rough search, which isn't counted. At the charge +1 the same atoms were 1.9 eV lower as another defect, in r²SCAN+rVV10's rough search, which isn't counted."]}}, {"transition": "(+1/0)", "caution": "Some of these results are doubtful; see the notes after them.", "from_the_vacuum_eV": {"HSE06": -5.05, "screened hybrid": -5.08, "r²SCAN+rVV10": -4.72, "rev-vdW-DF2": -4.92, "r²SCAN+rVV10 with spin–orbit coupling": -4.72}, "above_the_valence_band_eV": {"HSE06": 0.77, "screened hybrid": 1.03, "r²SCAN+rVV10": 0.94, "rev-vdW-DF2": 0.72, "r²SCAN+rVV10 with spin–orbit coupling": 0.7}, "below_the_conduction_band_eV": {"HSE06": 1.47, "screened hybrid": 1.73, "r²SCAN+rVV10": 0.91, "rev-vdW-DF2": 1.02, "r²SCAN+rVV10 with spin–orbit coupling": 0.88}, "notes_on_the_results": {"caution": ["At the charge 0 the adatom has sunk in and pushed the atom under it towards the other face, nearly as a split interstitial, so this isn't a plain adatom's value. At the charge 0, r²SCAN+rVV10 has another shape or spin than HSE06, and rev-vdW-DF2 starts from that. At the charge +1 the same atoms were 1.9 eV lower as another defect, in r²SCAN+rVV10's rough search, which isn't counted. At the charge 0 the same atoms were 2.7 eV lower as another defect, in HSE06, which isn't counted."]}}, {"transition": "(0/-2)", "caution": "Some of these results are doubtful; see the notes after them.", "from_the_vacuum_eV": {"HSE06": -3.1, "screened hybrid": -3.16, "r²SCAN+rVV10": -3.41, "rev-vdW-DF2": -3.47, "r²SCAN+rVV10 with spin–orbit coupling": -3.43}, "above_the_valence_band_eV": {"HSE06": 2.72, "screened hybrid": 2.96, "r²SCAN+rVV10": 2.25, "rev-vdW-DF2": 2.17, "r²SCAN+rVV10 with spin–orbit coupling": 2.0}, "below_the_conduction_band_eV": {"HSE06": -0.48, "screened hybrid": -0.19, "r²SCAN+rVV10": -0.4, "rev-vdW-DF2": -0.42, "r²SCAN+rVV10 with spin–orbit coupling": -0.42}, "notes_on_the_results": {"caution": ["At the charges 0 and -2 the adatom has sunk in and pushed the atom under it towards the other face, nearly as a split interstitial, so this isn't a plain adatom's value. At the charge 0, r²SCAN+rVV10 has another shape or spin than HSE06, and rev-vdW-DF2 starts from that. At the charge -2, r²SCAN+rVV10 has another shape or spin than HSE06, and rev-vdW-DF2 starts from that. At the charge 0 the same atoms were 2.7 eV lower as another defect, in HSE06, which isn't counted. At the charge -2 the same atoms were 4.5 eV lower as another defect, in r²SCAN+rVV10's rough search, which may be this same form. The charge -1 is left out, and may be lower than both at this level, which therefore doesn't show a negative U."]}}], "agreement_of_the_methods": "HSE06, r²SCAN+rVV10 and rev-vdW-DF2 agree on the sign of the formation energy from the elements, and span 0.34 eV, or 5% of the largest. r²SCAN+rVV10 and rev-vdW-DF2 agree on its charge at mid-gap, though a level lies close to there. From the vacuum, the 4 functionals' (+2/+1) levels span 0.04 eV, or 2% of HSE06's gap. From the vacuum, the 4 functionals' (+1/0) levels span 0.36 eV, or 16% of HSE06's gap. From the vacuum, the 4 functionals' (0/-2) levels span 0.37 eV, or 17% of HSE06's gap.", "states": [{"charge": 2, "method": "HSE06", "net_spin_μB": 0, "structure": "One C lies 0.14 Å beyond the sheet's outer plane of atoms, in line with a site of W along the normal, with 3 Se at 1.93 Å and 1 W at 2.03 Å.", "Bader_charges_e": ["C -0.93"], "one_electron_levels_in_the_gap_eV": {"HSE06": ["1.31 (×2): empty, 61% on W, 21% on Se, 15% on S", "2.05 (×2): empty, 54% on W, 28% on Se, 16% on S"], "r²SCAN+rVV10 with spin–orbit coupling": ["0.70 (×4): empty", "1.36 (×2): empty", "1.45 (×2): empty"]}, "charge_correction_eV": 3.05, "nearest_atoms": ["C 0.00 0.00 -1.75", "Se 1.67 -0.97 -1.76", "Se 0.00 1.93 -1.76", "Se -1.67 -0.97 -1.76", "W 0.00 0.00 0.28", "W 1.57 -2.78 0.08", "W 3.20 0.03 0.08", "W 1.62 2.75 0.08", "W -1.57 -2.78 0.08", "W -1.63 2.75 0.08", "W -3.20 0.03 0.08", "Se 3.25 1.87 -1.62", "Se 0.00 -3.75 -1.62", "Se -3.25 1.87 -1.62"]}, {"charge": 1, "method": "HSE06", "net_spin_μB": 1, "structure": "One C lies 1.56 Å from the sheet's middle plane, in line with a site of W along the normal, with 3 Se at 1.91 (×2) and 1.95 Å and 1 W at 2.03 Å. Of the host's atoms, these have drawn apart: Se–W from 2.52 to 3.02 Å (×2).", "largest_moments_μB": ["W 0.66"], "Bader_charges_e": ["C -0.92"], "one_electron_levels_in_the_gap_eV": {"HSE06": ["0.44: up, filled, 62% on W, 20% on Se, 16% on S", "1.50: up, empty, 60% on W, 21% on Se, 15% on S", "2.21 (×2): up, empty, 55% on W, 28% on Se, 16% on S", "1.69: down, empty, 60% on W, 20% on Se, 16% on S", "1.89: down, empty, 61% on W, 19% on Se, 17% on S", "2.24 (×2): down, empty, 53% on W, 30% on Se, 16% on S"], "r²SCAN+rVV10 with spin–orbit coupling": ["0.39: filled", "0.85: empty", "1.04: empty", "1.22: empty", "1.50 (×2): empty"]}, "charge_correction_eV": 0.77, "nearest_atoms": ["C 0.00 0.00 -1.52", "Se -1.61 -1.01 -1.79", "Se 0.07 1.89 -1.79", "Se 1.69 -0.97 -1.64", "W 0.11 -0.06 0.51", "W -3.13 -0.04 0.10", "W -1.53 2.73 0.10", "W -1.51 -2.82 0.10", "W 1.68 2.72 0.10", "Se -3.15 1.82 -1.60", "W 1.66 -2.85 0.14", "W 3.30 -0.01 0.14", "Se 3.31 1.82 -1.58", "Se 0.08 -3.78 -1.59", "S -1.62 -1.01 1.74", "S 0.06 1.91 1.74", "S 1.80 -1.04 1.77"]}, {"charge": 0, "method": "HSE06", "net_spin_μB": 2, "structure": "One C lies 1.44 Å from the sheet's middle plane, in line with a site of W along the normal, with 3 Se at 1.93 Å and 1 W at 2.06 Å. Of the host's atoms, these have drawn apart: Se–W from 2.52 to 3.06 Å (×3).", "largest_moments_μB": ["W 1.24", "Se 0.05", "Se 0.05", "Se 0.05"], "Bader_charges_e": ["C -0.89"], "one_electron_levels_in_the_gap_eV": {"HSE06": ["0.74 (×2): up, filled, 62% on W, 19% on Se, 16% on S", "2.18 (×2): down, empty, 60% on W, 21% on Se, 18% on S"], "r²SCAN+rVV10 with spin–orbit coupling": ["0.85 (×2): filled", "1.22 (×2): empty"]}, "nearest_atoms": ["C 0.00 0.00 -1.36", "Se 1.64 -0.95 -1.70", "Se 0.00 1.90 -1.70", "Se -1.64 -0.95 -1.70", "W 0.00 0.00 0.70", "W 3.22 0.00 0.14", "W 1.61 2.79 0.14", "W -1.61 2.79 0.14", "W 1.61 -2.79 0.14", "W -3.22 0.00 0.14", "W -1.61 -2.79 0.14", "Se 3.22 1.86 -1.56", "Se 0.00 -3.71 -1.56", "Se -3.22 1.86 -1.56", "S 0.00 2.04 1.81", "S 1.77 -1.02 1.81", "S -1.77 -1.02 1.81"], "next_states_found": [{"higher_by_eV": {"HSE06": 0.43}, "net_spin_μB": 0, "structure": "One C lies 1.60 Å from the sheet's middle plane, in line with a site of W along the normal, with 3 Se at 1.89 and 1.94 (×2) Å and 1 W at 2.05 Å. Of the host's atoms, these have drawn apart: Se–W from 2.52 to 3.11 Å."}, {"higher_by_eV": {"HSE06": 0.63}, "net_spin_μB": 0, "structure": "One C lies 0.02 Å beyond the sheet's outer plane of atoms, with 2 Se at 1.78 and 2.28 Å and 2 W at 2.11 and 2.52 Å. Of the host's atoms, these have drawn apart: Se–W from 2.52 to 3.29 Å."}]}, {"charge": -2, "method": "HSE06", "net_spin_μB": 0, "structure": "One C lies 1.53 Å from the sheet's middle plane, in line with a site of W along the normal, with 3 Se at 1.92 Å and 1 W at 2.10 Å. Of the host's atoms, these have drawn apart: Se–W from 2.52 to 3.07 Å (×3).", "Bader_charges_e": ["C -0.89"], "one_electron_levels_in_the_gap_eV": {"HSE06": ["0.17: filled, 53% on W, 32% on S, 12% on Se", "1.68 (×2): filled, 61% on W, 19% on Se, 17% on S"], "r²SCAN+rVV10 with spin–orbit coupling": ["0.13: filled", "0.83: filled", "1.00: filled", "1.04: filled", "1.38: filled", "1.53 (×2): empty"]}, "charge_correction_eV": 3.13, "nearest_atoms": ["C 0.00 0.00 -1.48", "Se -1.64 -0.94 -1.79", "Se 0.00 1.89 -1.79", "Se 1.64 -0.95 -1.79", "W 0.00 0.00 0.63", "W 1.62 -2.72 0.13", "W 3.17 -0.05 0.13", "W -1.63 -2.72 0.13", "W 1.54 2.77 0.13", "W -1.55 2.77 0.13", "W -3.17 -0.05 0.13", "Se 0.00 -3.69 -1.58", "Se 3.19 1.85 -1.58", "Se -3.20 1.85 -1.58", "S 0.00 1.99 1.81", "S -1.73 -1.00 1.81", "S 1.72 -0.99 1.82"]}], "lowest_neutral_shapes_of_the_search": [{"method": "r²SCAN+rVV10, roughly, in the small cell", "above_the_lowest_eV": 0.0, "net_spin_μB": 0, "structure": "One C lies 0.03 Å beyond the sheet's outer plane of atoms, in line with a site of W along the normal, with 3 Se at 1.89 and 1.97 (×2) Å and 1 W at 2.06 Å. Of the host's atoms, these have drawn apart: Se–W from 2.52 to 3.15 Å."}, {"method": "r²SCAN+rVV10, roughly, in the small cell", "above_the_lowest_eV": 0.17, "net_spin_μB": 0, "structure": "One C lies 1.57 Å from the sheet's middle plane, with 2 Se at 1.79 and 2.24 Å and 2 W at 2.11 and 2.52 Å. Of the host's atoms, these have drawn apart: Se–W from 2.52 to 3.31 Å."}, {"method": "r²SCAN+rVV10, roughly, in the small cell", "above_the_lowest_eV": 0.69, "net_spin_μB": 0, "structure": "One C lies 1.06 Å beyond the sheet's outer plane of atoms, bridging two atoms, with 2 Se at 1.92 Å and 1 W at 2.76 Å."}, {"method": "r²SCAN+rVV10, roughly, in the small cell", "above_the_lowest_eV": 1.24, "net_spin_μB": 0, "structure": "One C lies 1.82 Å beyond the sheet's outer plane of atoms, in line with a site of Se along the normal, with 1 Se at 1.81 Å."}], "the_same_neutral_atoms_as_another_defect": {"lower_by_eV": {"HSE06": 2.66, "r²SCAN+rVV10": 3.22}, "method": "HSE06", "net_spin_μB": 2, "structure": "One Se lies 1.25 Å outwards from a site of Se, with 1 C at 1.80 Å. From it, that site's other neighbours are 3 W at 3.47 Å. One C lies 0.55 Å inwards from a site of Se, with 1 Se at 1.80 Å and 3 W at 2.15 Å."}, "run_times": ["r²SCAN+rVV10 single point in our DFT code (48 atoms): 16 s on 4 vCPUs (AMD EPYC).", "r²SCAN+rVV10 rough relaxations of the search, up to eight in turn, in our DFT code, 19 runs (49 atoms): 129 to 1,260 s each on 4 vCPUs (AMD EPYC 9755).", "relaxations with a learned potential, and not DFT (49 atoms): 9 s on one shared H100.", "r²SCAN+rVV10 single point in our DFT code, 7 runs (108 to 109 atoms): 33 to 161 s each on 16 vCPUs (AMD EPYC, AMD EPYC 9755).", "r²SCAN+rVV10 relaxation in our DFT code, 13 runs (109 atoms): 104 to 529 s each on 16 vCPUs (AMD EPYC 9755).", "HSE06 single point in our DFT code (108 atoms): 14 s on one H200.", "HSE06 relaxation in our DFT code, 19 runs (109 atoms): 12 to 55 s each on one H100.", "r²SCAN+rVV10 search for a lower electronic state in our DFT code, 7 runs (109 atoms): 460 to 2,048 s each on 16 vCPUs (AMD EPYC 9755).", "HSE06 search for a lower electronic state in our DFT code, 6 runs (109 atoms): 34 to 54 s each on one H100.", "screened hybrid single point in our DFT code (108 atoms): 34 s on one H200.", "screened hybrid single point with a search for a lower electronic state in our DFT code, 5 runs (109 atoms): 43 to 100 s each on one H100.", "rev-vdW-DF2 single point in our DFT code (108 atoms): 26 s on 16 vCPUs (AMD EPYC).", "rev-vdW-DF2 relaxation with a search for a lower electronic state in our DFT code, 5 runs (109 atoms): 87 to 497 s each on 16 vCPUs (AMD EPYC 9755, Intel Xeon 6975P-C).", "r²SCAN+rVV10 spin–orbit single point in our DFT code (108 atoms): 15 s on one H200.", "r²SCAN+rVV10 spin–orbit single point with a search for a lower electronic state in our DFT code, 5 runs (109 atoms): 19 to 56 s each on one H100."]}